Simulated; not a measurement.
{"formula": "ZnHfN2", "space_group": "I4_1/amd", "property": "electric field gradients and quadrupole couplings", "method": {"name": "r²SCAN", "program": "dft", "known_error": "In our tests on 74 crystals, 83 quadrupole couplings of various elements lay typically 10% from the measured ones, and within 25% four times in five, though small ones can be far off."}, "notes": ["The gradients are for atoms at rest. Vzz is the tensor's principal value of largest size. A coupling is the size of eQVzz/h, for the isotope's tabulated quadrupole moment Q (Stone, IAEA, INDC(NDS)-0833, 2021).", "Spin–orbit coupling is left out, which can move the gradients at and beside Hf. In our tests it moved some heavy elements' by next to nothing, and Bi's in Bi₂Se₃ by over half.", "The remaining notes are on the crystal's structure and ground state.", "The gap in r²SCAN is typically 20 to 30% too narrow, by our tests."], "structure": {"origin_choice": 2, "cell": {"a": 4.351, "c": 9.585}, "sites": [["Zn", "4a", 0, 0.75, 0.125], ["Hf", "4b", 0, 0.25, 0.375], ["N", "8e", 0, 0.25, 0.1445]], "relaxed_in": "r²SCAN", "starting_structure": "a calculated one from the Alexandria database"}, "values": {"sites": {"Zn": {"Vzz_1e21_V_per_m2": 8.04, "asymmetry": 0.0, "isotope": "67Zn", "quadrupole_coupling_size_MHz": 23.7, "highest_NQR_line_MHz": 7.12}, "Hf": {"Vzz_1e21_V_per_m2": 2.69, "asymmetry": 0.0, "isotope": "177Hf", "quadrupole_coupling_size_MHz": 219, "highest_NQR_line_MHz": 47.0}, "N": {"Vzz_1e21_V_per_m2": 3.53, "asymmetry": 0.73, "Vzz_axis": "at right angles to c (towards a neighbouring Zn)", "isotope": "14N", "quadrupole_coupling_size_MHz": 1.74, "highest_NQR_line_MHz": 1.62}}}, "ground_state": {"method": "r²SCAN", "program": "dft", "energy_above_hull_meV_per_atom": 64, "magnetic_order": "none"}, "notes_on_the_results": {"notes": ["By Löwdin's projections, N's p orbital along the axis of Vzz holds 1.47 electrons, and the two across it 1.52 each on average. These counts move charge from anions to cations, so they compare only between sites with like neighbours, and to about 0.03 electron. In our tests an imbalance of under 0.2 electron followed the gradient poorly.", "The remaining notes are on the crystal's structure and ground state.", "The crystal lies 64 meV per atom above another structure of this formula, one from the Materials Project in space group P3m1."]}, "run_times": {"this_property": ["r²SCAN single point with electric field gradients (8 atoms, 400 k-points): 8 s on 4 vCPUs (AMD EPYC).", "r²SCAN single point (8 atoms, 400 k-points): 10 s on 4 vCPUs (AMD EPYC).", "Together these used 72 vCPU-seconds."]}}